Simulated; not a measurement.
{"formula": "C5H11O6P", "space_group": "P-1", "property": "band gap under pressure", "method": {"name": "r²SCAN+rVV10, from cells of slightly less and more volume with the shape and atoms relaxed, at 0 K", "program": "dft", "known_error": "In our tests of r²SCAN on nine mostly stiff crystals without moments, the gap's dE/d ln V was on average 1.0 eV from the measured one and its dE/dP 7 meV per GPa, though a soft crystal's error per GPa can be many times that."}, "notes": ["Its molecules, chains or layers are only weakly bound to one another, so the modulus, and any slope per GPa, is rough.", "The remaining notes are on the crystal's structure and ground state.", "In a crystal of molecules, the gap in r²SCAN+rVV10 was typically 35 to 45% narrower than by G₀W₀ in our tests."], "structure": {"cell": {"a": 6.725, "b": 6.943, "c": 8.868, "alpha": 89.44, "beta": 77.58, "gamma": 80.36}, "sites": [["C", "2i", 0.0417, 0.3705, 0.248], ["C", "2i", 0.0508, 0.2172, 0.3725], ["C", "2i", 0.181, 0.5272, 0.7406], ["C", "2i", 0.2126, 0.6444, 0.1719], ["C", "2i", 0.3027, 0.167, 0.0641], ["H", "2i", 0.005, 0.7117, 0.5133], ["H", "2i", 0.0746, 0.7469, 0.1608], ["H", "2i", 0.1905, 0.4298, 0.8365], ["H", "2i", 0.2079, 0.1396, 0.3622], ["H", "2i", 0.2397, 0.4479, 0.63], ["H", "2i", 0.2887, 0.5776, 0.0588], ["H", "2i", 0.295, 0.0277, 0.1215], ["H", "2i", 0.3175, 0.7221, 0.2152], ["H", "2i", 0.3408, 0.1395, 0.9399], ["H", "2i", 0.4208, 0.2356, 0.0996], ["H", "2i", 0.4852, 0.8532, 0.4072], ["P", "2i", 0.3097, 0.8474, 0.6434], ["O", "2i", 0.0743, 0.9268, 0.6474], ["O", "2i", 0.1061, 0.2916, 0.0974], ["O", "2i", 0.1663, 0.4996, 0.2837], ["O", "2i", 0.3122, 0.6699, 0.7544], ["O", "2i", 0.4067, 0.0043, 0.6946], ["O", "2i", 0.4121, 0.759, 0.4792]], "relaxed_in": "r²SCAN+rVV10", "starting_structure": "a measured one from the Crystallography Open Database"}, "values": {"gap_slope_with_pressure_meV_per_GPa": 83.7, "gap_slope_with_log_volume_eV": -1.03, "least_direct_gap_slope_with_log_volume_eV": -1.25, "hydrostatic_bulk_modulus_GPa": 12.3}, "ground_state": {"method": "r²SCAN+rVV10", "program": "dft", "energy_above_hull_meV_per_atom": 203, "band_gap_eV": 5.84, "magnetic_order": "none"}, "notes_on_the_results": {"notes": ["With 2% less and more volume (steps of 0.02 in ln V), and the shape and atoms relaxed, the pressure changes by +0.27 and −0.22 GPa, which is a bulk modulus of 12.3 GPa. Each 1% of volume changes a by 0.34%, b by 0.55% and c by 0.19%, and the angles too.", "The r²SCAN+rVV10 gap changes by +22 meV when squeezed and by −19 meV when stretched, so dE/d ln V is −1.03 eV and dE/dP is 83.7 meV per GPa.", "The least direct gap changes by +26 meV when squeezed and by −24 meV when stretched, so its dE/d ln V is −1.25 eV and its dE/dP is 102.1 meV per GPa."]}, "run_times": {"this_property": ["r²SCAN+rVV10 relaxation in a fixed cell, 11 runs (46 atoms, 120 k-points): from 38 s (1 step) to 3.0 min (11 steps) on 16 vCPUs (Intel Xeon), summing to 16 min.", "r²SCAN+rVV10 single point with band energies, 3 runs (46 atoms, 24 k-points): from 11 s (bands at 50 k-points) to 32 s (bands at 69 k-points) on 16 vCPUs (Intel Xeon), summing to 65 s.", "Together these used 4.4 vCPU-hours."]}}